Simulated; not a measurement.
{"formula": "Ce3Rh4Si4", "space_group": "Immm", "property": "magnetic ground state among collinear orders", "method": {"name": "r²SCAN", "program": "dft", "known_error": "On compounds of Ce, Yb and the actinides in our tests, it told rightly whether a magnet has a net moment or is an antiferromagnet in 29 of 41, and gave moments to 30 of 43 that have no magnetic order."}, "notes": ["The moments are spins alone, and a site's is that within a sphere whose radius is about 0.4 of its atom's shortest bond.", "A label such as Ce1 counts that element's sites, in the structure's order.", "The polarisation is averaged over about 0.1 eV.", "r²SCAN leaves the 4f electron of trivalent Ce at the Fermi level, which can make an insulator a metal. A partly filled 4f shell has several states in r²SCAN, and a calculation can end in one that is up to 0.1 eV per atom above the lowest.", "r²SCAN can give a metal moments that are too large, or that the real one lacks, and can choose the wrong order.", "The moment on Ce is the spin alone, without the orbital moment, which opposes the spin and is usually larger."], "caution": "Some of these results are doubtful; see the notes after them.", "structure": {"cell": {"a": 4.046, "b": 4.165, "c": 24.442}, "sites": [["Ce", "2a", 0, 0, 0], ["Ce", "4j", 0.5, 0, 0.3557], ["Rh", "4i", 0, 0, 0.2499], ["Rh", "4j", 0.5, 0, 0.0995], ["Si", "4i", 0, 0, 0.4516], ["Si", "4j", 0.5, 0, 0.1986]], "relaxed_in": "r²SCAN", "starting_structure": "a calculated one from the Materials Project"}, "values": {"magnetic_order": "ferromagnetic", "kind_of_order_is_decided_in_this_method": false, "net_moment_μB_per_formula_unit": 2.42, "magnetisation_T": 0.14, "site_moments_μB": {"Ce1": 0.66, "Ce2": 0.79, "Rh2": -0.04}, "spin_polarisation_at_fermi_level_percent": 51, "list_of_orders": [{"order": "spins opposed in none of the Ce1–Ce1 pairs at 4.05 Å, half of the Ce1–Ce2 pairs at 4.10 Å, half of the Ce2–Ce2 pairs at 5.93 Å and all at 7.05 Å", "energy_meV_per_magnetic_atom": -4.1}, {"order": "spins opposed in none of the Ce1–Ce1 pairs at 4.05 Å, all of the Ce1–Ce2 pairs at 4.10 Å, none of the Ce2–Ce2 pairs at 5.93 Å and none at 7.05 Å", "energy_meV_per_magnetic_atom": -3.8}, {"order": "spins opposed in none of the Ce1–Ce1 pairs at 4.05 Å, half of the Ce1–Ce2 pairs at 4.10 Å, half of the Ce2–Ce2 pairs at 5.93 Å and none at 7.05 Å", "energy_meV_per_magnetic_atom": -3.7}, {"order": "spins opposed in all of the Ce1–Ce1 pairs at 4.05 Å, half of the Ce1–Ce2 pairs at 4.10 Å, half of the Ce2–Ce2 pairs at 5.93 Å and all at 7.05 Å", "energy_meV_per_magnetic_atom": -2.8}]}, "ground_state": {"method": "r²SCAN", "program": "dft", "energy_above_hull_meV_per_atom": 3}, "notes_on_the_results": {"notes": ["By their coarse meshes of k-points, the list's energies can be several meV off.", "The magnetic order is undecided, since the lowest states are too close to rank with confidence. One of them has a net moment of 1.2 μB per formula unit, and the values are for another.", "This is the lowest state found from 12 collinear starts. The list's distances and energies, per Ce, are from rougher runs with fewer k-points, on the structure relaxed from parallel spins. With the two compared states relaxed and with the full k-points, the best other state lies 1.0 meV per Ce higher. The list leaves out further states, from −3.3 up."]}}